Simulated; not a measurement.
{"formula": "Y3HfAs4", "space_group": "Cmmm", "property": "surface energy and work function", "of": {"face": "(0 1 0)", "terminations": ["YHfAs2, with As at 2.77 Å beneath it as cut", "Y2As, with As at 0.11 Å beneath it as cut"]}, "method": {"name": "r²SCAN on a slab", "program": "dft", "known_error": "In our r²SCAN tests, work functions were 0.2 eV too low on average and up to 0.7 (37 faces of 16 crystals), and five elements' mean surface energies within 21% of measurement; compounds' are untested."}, "notes": ["The surface stress is rough: in our test on one face of a metal, it went from 0.8 to 1.9 N/m with the mesh and the thickness.", "The cut breaks 9.2 Y–As (2.85 to 2.93 Å) and 3.1 Hf–As (2.77 Å) bonds per nm², for the two new faces together.", "The slab's two sides differ, so its energy and stress are their means, and any pair of numbers is in the order of the terminations.", "The slab is bare and stoichiometric. A learned potential (PET-OMat) chose its cut and starting positions, from which r²SCAN relaxed it, with its middle held. A reconstruction may have been missed, and no other thickness was tried.", "The values leave out spin–orbit coupling."], "structure": {"cell": {"a": 8.079, "b": 11.387, "c": 4.027}, "sites": [["Y", "2a", 0, 0, 0], ["Y", "4f", 0.25, 0.25, 0.5], ["Hf", "2b", 0.5, 0, 0], ["As", "4h", 0.2631, 0, 0.5], ["As", "4i", 0, 0.257, 0]], "relaxed_in": "r²SCAN", "starting_structure": "a calculated one from the Alexandria database", "slab": {"atoms": 24, "thickness_A": 17.1, "surface_cell": {"a": 4.03, "b": 8.08, "gamma": 90.0}}}, "values": {"mean_surface_energy_J_per_m2": 0.75, "work_function_eV": [3.55, 3.26], "mean_tensile_surface_stress_averaged_over_directions_N_per_m": 1.5, "outer_atoms_move_out_from_slab_middle_A": [{"Y": -0.11, "Hf": -0.26, "As": 0.12}, {"Y": -0.07, "As": 0.04}]}, "ground_state": {"method": "r²SCAN", "program": "dft", "energy_above_hull_meV_per_atom": 12, "magnetic_order": "none"}, "run_times": {"this_property": ["The learned potential PET-OMat, first guess at the structure, which DFT may not use (8 atoms): 9 s on 4 vCPUs (AMD EPYC).", "The learned potential PET-OMat, screening and relaxations of candidate slabs, 3 runs (at most 112 atoms): from 41 s (1 face) to 1.7 min (13 faces) on 16 vCPUs (AMD EPYC), summing to 3.2 min.", "r²SCAN relaxation in a fixed cell, 3 runs (cell with vacuum): from 29 s (32 atoms, 25 k-points, 5 steps) to 3.0 min (32 atoms, 30 k-points, 5 steps) on 16 vCPUs, summing to 4.8 min.", "r²SCAN single point, 6 runs: from 29 s (8 atoms, 1,176 k-points) to 76 s (32 atoms, 56 k-points, cell with vacuum) on 16 vCPUs, summing to 4.2 min.", "Together these used 3.3 vCPU-hours.", "These runs were for 3 cuts of its faces together."]}}